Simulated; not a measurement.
{"formula": "TlNpH2Br8", "space_group": "P-1", "property": "electric field gradients and quadrupole couplings", "method": {"name": "r²SCAN+rVV10", "program": "dft", "known_error": "In our tests on 74 crystals, none a known magnet or with a U, 83 quadrupole couplings lay typically 10% from the measured ones, but small ones can be far off, and in four salts with nearly degenerate d orbitals Fe's Mössbauer splittings were mostly 1.6 to 3 times too large."}, "notes": ["The gradients are for atoms at rest. Vzz is the tensor's principal value of largest size. A coupling is the size of eQVzz/h, for the isotope's tabulated quadrupole moment Q (Stone, IAEA, INDC(NDS)-0833, 2021). A site's number counts its element's sites in the structure's order.", "Spin–orbit coupling is left out, which can move the gradients at and beside Tl and Np. In our tests it moved some heavy elements' by next to nothing, and Bi's in Bi₂Se₃ by over half.", "We haven't compared a gradient at Tl with measurement, so the known error doesn't cover it.", "The gradients are those of the magnetic state, whose order, uneven filling of the orbitals or slight distortion can give a site a gradient or an asymmetry that the structure's symmetry forbids. Where it makes a site's atoms differ, the largest is given. An NQR line leaves out the hyperfine field of that order, which would split it.", "Our tests had no ²H.", "The remaining notes are on the crystal's structure and ground state.", "A partly filled 5f shell has several states in r²SCAN, and a calculation can end in one that is up to 0.1 eV per atom above the lowest, with another gap and another ranking of the magnetic orders.", "The ground state's moments on neptunium are the spins alone, without the orbital moments that spin–orbit coupling brings. The real moments on neptunium, and their order, may be quite different, or they may vanish.", "r²SCAN puts the filled 5f levels of neptunium too high and the empty ones too low, so the real gap may be much wider than r²SCAN's, as it was by 1.5 to 2 eV in our tests of three dioxides.", "With spin–orbit coupling a gap in r²SCAN+rVV10 is usually too narrow, so it needn't be nearer the real one than the gap without.", "r²SCAN+rVV10 can choose the wrong magnetic order, or give one to a crystal that really has none."], "caution": "Some of these results are doubtful; see the notes after them.", "values": {"sites": {"Tl": {"Vzz_1e21_V_per_m2": -7.92, "asymmetry": 0.31}, "Np": {"Vzz_1e21_V_per_m2": null}, "H": {"Vzz_1e21_V_per_m2": 1.67, "asymmetry": 0.02, "isotope": "2H", "quadrupole_coupling_size_MHz": 0.115, "highest_NQR_line_MHz": 0.087}, "Br1": {"Vzz_1e21_V_per_m2": 10.8, "asymmetry": 0.78, "Vzz_axis": "towards a neighbouring Np", "isotope": "79Br", "quadrupole_coupling_size_MHz": 80.8, "highest_NQR_line_MHz": 44.4}, "Br2": {"Vzz_1e21_V_per_m2": 10.8, "asymmetry": 0.84, "Vzz_axis": "towards a neighbouring Np", "isotope": "79Br", "quadrupole_coupling_size_MHz": 80.5, "highest_NQR_line_MHz": 44.8}, "Br3": {"Vzz_1e21_V_per_m2": 13.0, "asymmetry": 0.42, "Vzz_axis": "at 64° to the line to its nearest atom, an H", "isotope": "79Br", "quadrupole_coupling_size_MHz": 96.8, "highest_NQR_line_MHz": 49.8}, "Br4": {"Vzz_1e21_V_per_m2": 60.6, "asymmetry": 0.13, "Vzz_axis": "towards a neighbouring H", "isotope": "79Br", "quadrupole_coupling_size_MHz": 453, "highest_NQR_line_MHz": 227}}}, "structure": {"cell": {"a": 6.671, "b": 7.2, "c": 9.08, "alpha": 106.38, "beta": 86.58, "gamma": 115.2}, "sites": [["Tl", "1a", 0, 0, 0], ["Np", "1b", 0, 0, 0.5], ["H", "2i", 0.4523, 0.5558, 0.7783], ["Br", "2i", 0.0985, 0.7769, 0.2382], ["Br", "2i", 0.0244, 0.74, 0.6527], ["Br", "2i", 0.433, 0.2583, 0.5706], ["Br", "2i", 0.4513, 0.7138, 0.9184]], "relaxed_in": "r²SCAN+rVV10", "starting_structure": "a calculated one from the Alexandria database"}, "ground_state": {"method": "r²SCAN+rVV10", "program": "dft", "energy_above_hull_meV_per_atom": 45, "magnetic_order": "antiferromagnetic"}, "notes_on_the_results": {"notes": ["In 10²¹ V/m², Vzz comes out as −5.63 (asymmetry 0.75) at Np. That isn't given as a value, since the f shell may be partly filled, and this calculation can't be relied on for which of its orbitals are filled.", "By Löwdin's projections, Br1's p orbital along the axis of Vzz holds 1.65 electrons, and the two across it 1.78 each on average; Br3's p orbital along the axis of Vzz holds 1.63 electrons, and the two across it 1.79 each on average; Br4's p orbital along the axis of Vzz holds 1.33 electrons, and the two across it 1.94 each on average. These counts move charge from anions to cations, so they compare only between sites with like neighbours, and to about 0.03 electron. In our tests such counts followed large changes of a gradient, but not always those of about 10%.", "Where the asymmetry is near 1, Vzz's sign and axis say little.", "The remaining notes are on the crystal's structure and ground state.", "The crystal's relaxation moved far from the starting structure."]}, "run_times": {"this_property": ["r²SCAN+rVV10 single point with electric field gradients (24 atoms, 60 k-points, spin-polarised): 2.9 min on 16 vCPUs (Intel Xeon).", "r²SCAN+rVV10 single point (24 atoms, 60 k-points, spin-polarised): 4.7 min on 16 vCPUs (Intel Xeon).", "Together these used 2.0 vCPU-hours."]}}